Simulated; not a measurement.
{"material": "amorphous W₅₅Ir₄₀Au₅", "nominal_atomic_percent": {"Au": 5.0, "Ir": 40.0, "W": 55.0}, "how_its_cells_were_made": "The learned potential PET-MAD-S 1.6 cooled 6 melts of about 100 atoms (starting temperature 2500 to 3300 K) at 22 to 68 K/ps, with its pressure corrected to DFT's, to 45% of their starting temperature, and then to 300 K in a few ps. VASP, in r²SCAN at one k-point, without spin, then relaxed each glass's atoms and volume at 0 K. So fast a quench leaves more disorder than a real glass has, and the composition may really crystallise or unmix.", "cell": "Number 2 of 5. One cell's values scatter about the glass's.", "atoms_in_the_cell": {"Au": 5, "Ir": 39, "W": 54}, "structure": {"method": "A learned potential's quench, relaxed in r²SCAN by VASP.", "cubic_cell_side_angstrom": 11.58, "positions_angstrom": {"Au": [[10.89, 1.38, 2.09], [9.08, 5.63, 8.24], [7.24, 3.64, 7.36], [10.89, 3.13, 0.15], [9.58, 4.03, 2.43]], "Ir": [[8.9, 2.93, 9.89], [5.75, 1.29, 7.35], [9.51, 10.2, 8.47], [1.17, 3.15, 2.92], [7.53, 5.31, 0.96], [1.48, 7.34, 7.71], [7.1, 11.04, 4.28], [5.41, 6.79, 11.2], [8.78, 9.07, 3.16], [6.86, 8.49, 5.13], [5.95, 1.3, 2.46], [0.19, 9.93, 5.71], [4.53, 4.37, 4.76], [5.73, 8.63, 9.21], [5.86, 2.33, 9.75], [1.88, 0.03, 7.29], [11.22, 4.0, 9.18], [2.48, 5.44, 3.07], [3.41, 2.12, 5.97], [8.52, 11.47, 1.89], [3.2, 9.52, 8.41], [4.75, 8.19, 1.88], [1.76, 9.98, 0.84], [2.7, 4.06, 0.8], [1.39, 10.48, 3.44], [8.75, 4.26, 5.15], [3.69, 6.17, 6.67], [6.05, 6.11, 8.33], [6.96, 6.94, 3.04], [4.31, 10.88, 1.46], [1.56, 6.77, 5.16], [9.17, 9.06, 0.43], [1.62, 8.36, 10.25], [10.51, 7.89, 7.08], [11.28, 10.36, 10.76], [3.62, 0.52, 3.81], [5.55, 3.34, 0.74], [0.05, 7.81, 0.81], [9.98, 5.73, 11.04]], "W": [[2.17, 11.39, 10.16], [2.69, 9.04, 5.69], [0.53, 9.75, 8.29], [9.85, 2.92, 7.29], [3.58, 6.89, 9.25], [6.84, 10.43, 7.23], [6.37, 0.35, 11.56], [8.21, 1.17, 6.03], [3.37, 1.84, 8.65], [4.39, 7.07, 4.26], [11.39, 5.36, 6.66], [10.94, 10.21, 1.9], [7.84, 7.23, 10.4], [1.68, 2.8, 10.35], [11.35, 1.12, 9.38], [7.03, 4.59, 10.21], [9.02, 6.86, 4.96], [1.25, 0.98, 4.91], [4.0, 9.16, 11.07], [5.86, 2.04, 4.9], [7.95, 8.04, 7.68], [7.92, 2.5, 0.84], [6.52, 5.88, 5.67], [10.15, 11.44, 4.22], [2.23, 8.09, 2.82], [4.86, 9.84, 3.91], [4.16, 4.43, 10.26], [3.83, 2.9, 2.8], [10.83, 2.69, 4.81], [0.96, 2.57, 7.31], [2.05, 0.91, 1.67], [1.06, 5.81, 10.47], [0.38, 5.34, 1.45], [11.21, 8.2, 3.79], [5.0, 8.4, 6.77], [2.21, 4.7, 8.32], [4.91, 5.56, 2.02], [11.2, 5.43, 4.02], [6.82, 4.04, 3.24], [5.11, 11.22, 9.39], [8.06, 0.9, 8.7], [3.85, 1.58, 11.43], [6.8, 9.58, 1.4], [2.83, 6.77, 0.61], [9.06, 9.73, 5.83], [9.3, 0.39, 11.11], [1.82, 4.07, 5.29], [10.33, 8.0, 9.8], [4.22, 11.12, 6.29], [4.62, 3.9, 7.52], [9.4, 6.81, 1.94], [8.34, 1.89, 3.56], [7.59, 9.99, 10.2], [10.71, 0.49, 6.89]]}}, "density": {"method": "The volume that VASP's r²SCAN gave after the learned potential's quench.", "known_error": "Against 31 measured amorphous metals it was 3% high on average, and its root-mean-square error in a change was 9%.", "g_per_cm3": 19.7}, "resistivity": {"method": "Calculated by the Kubo–Greenwood formula, in r²SCAN without spin, by our plane-wave PAW DFT code, at 500 eV on a shifted 3×3×3 mesh. The formula's delta function is broadened to a half-width of 0.1 eV at 1/e of its height. The conductivity is averaged over the axes. The structure is VASP's relaxed one, with no thermal motion, so the temperature enters only by the Fermi function. Spin–orbit coupling, localisation beyond the cell, and a real sample's impurities, voids and surfaces are left out.", "known_error": "It narrowly missed our bar on 93 measured amorphous metals with under 40% of Mn, Fe and Co. It was about 10% low on average, and the root-mean-square error of the logarithm was 26% (32% among films), against 53% for one constant. By a split made afterwards, the 71 that are based on transition metals give 21% against 28%, with 83% of clearly different pairs in the right order, where our bar is 85%. All ten that measure over 300 µΩ cm came out at 0.4 to 0.7 of that. Only one of the 93 held nitrogen, and none was a boride or phosphide of an early transition metal.", "cautions": ["Some of these results are doubtful; see the notes after them."], "at_300_k_microohm_cm": 178.0, "at_other_broadenings_microohm_cm": {"0.05 eV": 195.0, "0.2 eV": 163.0, "0.4 eV": 149.0}, "notes_on_the_results": {"cautions": ["In this cell, the program found no broadening at which the conductivity is level at 300 K.", "Among the checked alloys that were calculated at 100 to 200 µΩ cm, one constant did as well as this method (22%), so a small difference from another such alloy may not be real."]}}, "density_of_states": {"method": "Our sums over the same levels, in r²SCAN without spin, by our plane-wave PAW DFT code, each broadened by exp(−x²/s²) with s = 0.15 eV, and counting both spins.", "known_error": "It wasn't checked against measurements. A measured Sommerfeld coefficient is larger than the bare one, by the electrons' coupling to vibrations and spins.", "at_the_fermi_level_per_ev_and_atom": 0.62}, "run_times": ["r²SCAN ground state and Kubo–Greenwood sums in our DFT code (98 atoms): 347 s on 16 vCPUs (AMD EPYC)."]}